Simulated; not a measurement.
{"formula": "LaAgSn2Te4", "space_group": "P2/m", "property": "effective masses", "method": {"name": "r²SCAN+rVV10 without spin–orbit coupling or phonons, as the bare bands' conductivity masses, averaged over each edge's carriers at 300 K", "program": "The DFT code and BoltzTraP2 26.3.1", "known_error": "In our tests against HSE06 with spin–orbit coupling, r²SCAN's mean masses were 8% off for the electrons of 12 semiconductors and 13% off for the holes of nine, which were mostly too light."}, "notes": ["A carrier's mass is the harmonic mean over directions.", "The distance to the next band is the least at one k-point, among the states within 0.1 eV of the edge.", "Spin–orbit coupling on its heavy atoms can change the masses markedly.", "Coordinates of k are in the reciprocal axes of the conventional cell.", "The remaining notes are on the crystal's structure and ground state.", "r²SCAN+rVV10 puts Cu's and Ag's filled d levels too high, so such a compound's gap is typically 0.6 to 1.1 eV too narrow, and can close."], "values": {"electron_mass_mₑ": 0.26, "electron_masses_by_direction_mₑ": {"normal to the ab plane": 0.17, "along a": 0.35, "along b": 0.38}, "electron_density_of_states_mass_mₑ": 0.31, "effective_density_of_conduction_states_at_300_K_per_cm3": 4.4e+18, "conduction_bottom_at": "zone-boundary point k = (0, 0.5, 0.5)", "distance_to_the_next_conduction_band_eV": 0.86, "hole_mass_mₑ": 0.33, "hole_masses_by_direction_mₑ": {"along b": 0.24, "at 9° from [101]": 0.26, "at 12° from [10−1]": 0.83}, "hole_density_of_states_mass_mₑ": 1.4, "effective_density_of_valence_states_at_300_K_per_cm3": 3.9e+19, "valence_top_at": "zone-boundary point k = (0, 0.5, 0)", "distance_to_the_next_valence_band_eV": 0.58}, "structure": {"cell": {"a": 7.585, "b": 4.486, "c": 7.942, "beta": 109.63}, "sites": [["Ag", "1a", 0, 0, 0], ["La", "1e", 0.5, 0.5, 0], ["Sn", "1f", 0, 0.5, 0.5], ["Sn", "1g", 0.5, 0, 0.5], ["Te", "2m", 0.2445, 0, 0.7476], ["Te", "2n", 0.2389, 0.5, 0.2421]], "relaxed_in": "r²SCAN+rVV10", "starting_structure": "a calculated one from the Alexandria database"}, "ground_state": {"method": "r²SCAN+rVV10", "program": "dft", "energy_above_hull_meV_per_atom": 103, "magnetic_order": "none"}, "run_times": {"this_property": ["r²SCAN+rVV10 single point with band energies, 6 runs (8 atoms, 100 k-points): from 9 s (bands at 72 k-points) to 16 s (bands at 320 k-points) on 16 vCPUs (AMD EPYC), summing to 72 s.", "r²SCAN+rVV10 single point with band energies (8 atoms, 100 k-points, bands at 1 k-point): 12 s on 4 vCPUs (AMD EPYC).", "BoltzTraP2, band interpolation and Boltzmann transport (8 atoms, 3 bands, 641 irreducible k-points): 31 s on 4 vCPUs (AMD EPYC).", "Together these used 22 vCPU-minutes."]}}